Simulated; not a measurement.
{"conductor": "Cu (fcc)", "boundary": "Σ13 (431)[-111] symmetric tilt boundary", "disorientation_deg": 27.8, "guest": "Ru", "series": ["The resistance that guests add to the Σ13 (431)[-111] symmetric tilt boundary of Cu (fcc)", "The resistance that Ru adds to conductors' grain boundaries"], "method": "Landauer transmission at zero bias between two semi-infinite perfect crystals, from plane-wave PAW DFT in our DFT code, in r²SCAN, PBEsol and LAK (the meta-GGA of Lebeda, Aschebrock and Kümmel), all on one structure. The junction's potential comes from a slab of 138 atoms, with about 15 Å or more of each crystal, k-points that span 38 Å or more, a Gaussian smearing of 0.1 eV and no search for lower electronic states. Each crystal's potential comes from a bulk run of its own. The plane waves fade out smoothly around 450 eV in r²SCAN, 360 eV in PBEsol and 570 eV in LAK. The conductance per area, G, is averaged over the electrons' energies at 300 K, with the atoms at rest, and is summed over 360 inequivalent k-points in r²SCAN, which the program refined. With G₁ and G₂ the perfect crystals' ballistic conductances, the specific resistance is 1/G − (1/G₁ + 1/G₂)/2, a formula that takes the arriving electrons' directions to be randomised. 1 fΩ m² is 10⁻¹⁵ Ω m². Those sizes and methods are of the cell with 3.07 guests per nm². The clean boundary has the same cutoffs, in its own repeat.", "structure_found_by": "The clean boundary is flat, ordered and at 0 K. 692 trials on interatomic potentials, ranked by the learned potential PET-MAD, proposed its forms. r²SCAN relaxed the best in a periodic bicrystal, whose boundaries are about 12 Å apart, and this is the lowest that ended soundly, or the simplest that ties with it. It was then set between two perfect crystals at r²SCAN's lattice, which were held at the offset of that bicrystal's grains, and r²SCAN relaxed the 19 Å between them again, in a slab with about 7 Å or more of each. At 1.02 guests per nm², a learned potential proposed the guest's sites, r²SCAN relaxed 7 of them, and the lowest sound one was taken. Each denser cell starts from that site in a smaller repeat, with no new search, so it needn't be the lowest form at its coverage, and whether it would form wasn't calculated. Every cell was relaxed as a bicrystal with guests at one of its two boundaries, whose grains could part and slide, and then between perfect crystals as the clean one was. The guests are an ordered array, and not a random one. Their moments are all parallel, and a cell that lost them in its first relaxation goes on without spin. Each spin's own resistance is what it would have alone, so those two don't combine into the total.", "tests": "On 15 ordered grain boundaries in 11 conductors, 25 Å of each crystal in the slab changed the resistance by at most 0.5%. Relaxing a region about 10 Å thicker around each of those boundaries changed its resistance by at most 2%. As a second code, SIESTA with TBtrans repeated 200 of our smaller ordered boundaries in PBEsol, on the same structures and by the same formula. Of those, 95 had a guest, and 183 were drawn at random. It gave no result on 2 more. Our DFT code's whole resistance differed from SIESTA's by a median 1.3%, and by at most 20%. In seven null tests, in which the guest was the host's own atom in a shaken supercell, the resistance came within 1.5% of the clean boundary's, and our margin for a real change is twice that. Without the refined run, what the guests add in the main method moved by a median 0.2% of the clean boundary's resistance, and by at most 3%, in 51 cells of 19 cases. A null test at copper's coherent twin was then 3.6% off, so without that run the margin is 7% at a boundary that reflects under a tenth.", "lab_check": "We found no usable measurement of what a known amount of an impurity adds to a boundary's resistance. On elemental metals' clean boundaries this method missed its lab check, as in earlier studies, since real polycrystals resisted up to several times as much.", "the_dilute_site": {"about": "In r²SCAN, PBEsol and RPBE, on r²SCAN's structures, scaled to each method's lattice, at a fixed length and at 0 K. A negative energy favours the boundary over the guest's lowest site in the bulk. In 20 tests, twice the area moved such an energy by about 0.04 eV on average (3 to 6% of the mean size), and by 0.2 eV at most. The lab check above isn't of these energies.", "sort": "in place of Cu", "distance_from_the_boundary's_plane_A": 0.02, "segregation_energy_eV": {"r²SCAN": -0.12, "PBEsol": -0.12, "RPBE": 0.01}}, "by_coverage": [{"guests_per_nm2": 1.02, "guests'_spacing_along_their_rows_and_between_those_A": [9.8, 10.0], "doubts": ["What a magnetic guest adds has differed up to tenfold between our functionals, and the main one needn't be the best. Outside MoSi2, our only test of such guests is that leaving out the refined run moved six by about 1% of the clean boundary's resistance, or less.", "Some of these results are doubtful; see the notes after them."], "results": {"r²SCAN": {"specific_resistance_fOhm_m2": 0.298, "conductance_per_fOhm_m2": 0.8607, "perfect_crystal's_ballistic_conductance_per_fOhm_m2": 1.16, "percent_of_channels_reflected": 25.6, "specific_resistance_by_spin_fOhm_m2": {"up": 0.489, "down": 0.713}, "program's_estimate_of_the_k_sum's_error_in_the_conductance_percent": 0.7}, "PBEsol": {"specific_resistance_fOhm_m2": 0.303, "conductance_per_fOhm_m2": 0.8572, "perfect_crystal's_ballistic_conductance_per_fOhm_m2": 1.16, "percent_of_channels_reflected": 26.0, "specific_resistance_by_spin_fOhm_m2": {"up": 0.606, "down": 0.606}, "program's_estimate_of_the_k_sum's_error_in_the_conductance_percent": 0.7}, "LDA": {"specific_resistance_fOhm_m2": 0.3, "conductance_per_fOhm_m2": 0.8601, "perfect_crystal's_ballistic_conductance_per_fOhm_m2": 1.16, "percent_of_channels_reflected": 25.8, "specific_resistance_by_spin_fOhm_m2": {"up": 0.6, "down": 0.6}, "program's_estimate_of_the_k_sum's_error_in_the_conductance_percent": 0.7}}, "clean_boundary's_specific_resistance_fOhm_m2": {"r²SCAN": 0.141, "PBEsol": 0.141, "LDA": 0.137}, "added_resistance_fOhm_m2": {"r²SCAN": 0.156, "PBEsol": 0.162, "LDA": 0.163}, "added_as_percent_of_the_clean": {"r²SCAN": 110, "PBEsol": 115, "LDA": 119}, "in_r²SCAN": {"guest's_neighbours_within_1.25_times_its_shortest_bonds_A": {"Cu": [2.52, 2.57, 2.59, 2.59, 2.61, 2.61, 2.65, 2.65, 2.67, 3.04, 3.08, 3.09, 3.12]}, "widening_over_the_clean_boundary_A": 0.0, "grains'_slide_from_the_start_A": 0.01, "largest_change_in_a_distance_under_3.5_A_from_the_start_A": 0.01, "guest's_Bader_charge_e": -0.13}, "guest's_moment_muB": {"r²SCAN": 0.68, "PBEsol": 0.0, "LDA": 0.0}, "notes_on_the_results": {"doubts": ["The methods' moments on the guest differ by over half."]}}, {"guests_per_nm2": 3.07, "guests'_spacing_along_their_rows_and_between_those_A": [5.7, 5.8], "doubts": ["Some of these results are doubtful; see the notes after them."], "results": {"r²SCAN": {"specific_resistance_fOhm_m2": 0.667, "conductance_per_fOhm_m2": 0.6524, "perfect_crystal's_ballistic_conductance_per_fOhm_m2": 1.16, "percent_of_channels_reflected": 43.5, "program's_estimate_of_the_k_sum's_error_in_the_conductance_percent": 0.6}, "PBEsol": {"specific_resistance_fOhm_m2": 0.666, "conductance_per_fOhm_m2": 0.6535, "perfect_crystal's_ballistic_conductance_per_fOhm_m2": 1.16, "percent_of_channels_reflected": 43.5, "program's_estimate_of_the_k_sum's_error_in_the_conductance_percent": 0.6}, "LAK": {"specific_resistance_fOhm_m2": 0.665, "conductance_per_fOhm_m2": 0.6526, "perfect_crystal's_ballistic_conductance_per_fOhm_m2": 1.15, "percent_of_channels_reflected": 43.4, "program's_estimate_of_the_k_sum's_error_in_the_conductance_percent": 0.6}}, "clean_boundary's_specific_resistance_fOhm_m2": {"r²SCAN": 0.141, "PBEsol": 0.141, "LAK": 0.146}, "added_resistance_fOhm_m2": {"r²SCAN": 0.526, "PBEsol": 0.525, "LAK": 0.519}, "added_as_percent_of_the_clean": {"r²SCAN": 372, "PBEsol": 373, "LAK": 354}, "agreement": "All 3 methods with a value have it raise the resistance, by 354% to 373%.", "in_r²SCAN": {"guest's_neighbours_within_1.25_times_its_shortest_bonds_A": {"Cu": [2.53, 2.57, 2.59, 2.59, 2.6, 2.6, 2.64, 2.64, 2.68, 3.07, 3.08, 3.11, 3.11]}, "widening_over_the_clean_boundary_A": -0.02, "grains'_slide_from_the_start_A": 0.01, "largest_change_in_a_distance_under_3.5_A_from_the_start_A": 0.05, "guest's_Bader_charge_e": -0.14}, "notes_on_the_results": {"doubts": ["In r²SCAN and PBEsol and LAK this cell or the clean one lacks the second, refined self-consistent run, so their difference is less sure."]}}], "the_boundary": {"about": "In r²SCAN, for the clean boundary in the periodic bicrystal. A bond joins atoms within 3.05 Å. An atom is disturbed if its neighbours lie, as a root mean square, over a tenth of the shortest bond from their places in either grain.", "lattice_constants_A": [3.576, 3.576, 3.576], "energy_J_m2": 0.94, "excess_volume_A3_per_A2": 0.28, "repeat's_area_A2": 32.6, "the_boundary's_plane_is": "a mirror", "disturbed_atoms_per_nm2": 36.8, "net_bonds_missing_per_nm2": 24.5, "shortest_distances_A": {"bicrystal": {"Cu–Cu": 2.29}, "bulk": {"Cu–Cu": 2.53}}}, "structure_at_3.07_guests_per_nm2": {"guest's_place_among_the_atoms_between_counted_from_0": 24, "repeat_in_the_plane_A": [[6.1932, 0.0, 0.0], [2.0644, 5.2632, 0.0]], "lower_crystal": {"fills_the_heights_below_A": 2.942, "vectors_A": [[2.0644, 5.2632, 0.0], [-6.1932, 0.0, 0.0], [-2.0644, 1.417, 0.3506]], "atoms_A": [["Cu", 6.196, 4.559, 5.922]]}, "atoms_between_A": [["Cu", 2.067, 3.75, 3.114], ["Cu", 6.194, 5.166, 3.463], ["Cu", 2.066, 1.324, 3.818], ["Cu", 6.197, 2.737, 4.173], ["Cu", 4.127, 4.157, 4.516], ["Cu", 6.192, 0.309, 4.871], ["Cu", 4.135, 1.731, 5.207], ["Cu", 2.063, 3.145, 5.573], ["Cu", 6.192, 4.556, 5.914], ["Cu", 2.063, 0.72, 6.261], ["Cu", 6.205, 2.128, 6.647], ["Cu", 4.122, 3.55, 6.959], ["Cu", 2.053, 4.966, 7.339], ["Cu", 4.141, 1.133, 7.627], ["Cu", 2.073, 2.539, 8.052], ["Cu", 6.176, 3.934, 8.374], ["Cu", 2.056, 0.111, 8.679], ["Cu", 6.242, 1.504, 9.16], ["Cu", 4.12, 2.93, 9.421], ["Cu", 2.006, 4.36, 9.806], ["Cu", 4.138, 0.564, 9.984], ["Cu", 2.114, 1.91, 10.583], ["Cu", 6.144, 3.26, 10.853], ["Cu", 4.088, 4.757, 11.023], ["Ru", 6.444, 1.066, 12.191], ["Cu", 2.026, 3.77, 12.195], ["Cu", 4.146, 2.438, 12.194], ["Cu", 6.217, 5.261, 12.197], ["Cu", 4.084, 4.757, 13.367], ["Cu", 6.141, 3.258, 13.537], ["Cu", 2.109, 1.909, 13.807], ["Cu", 4.131, 0.564, 14.41], ["Cu", 2.001, 4.361, 14.583], ["Cu", 4.114, 2.93, 14.969], ["Cu", 6.236, 1.504, 15.231], ["Cu", 2.049, 0.111, 15.712], ["Cu", 6.17, 3.933, 16.017], ["Cu", 2.067, 2.539, 16.338], ["Cu", 4.134, 1.134, 16.765], ["Cu", 2.046, 4.966, 17.052], ["Cu", 4.116, 3.551, 17.432], ["Cu", 6.199, 2.128, 17.744], ["Cu", 2.056, 0.72, 18.13], ["Cu", 6.185, 4.557, 18.476], ["Cu", 2.056, 3.146, 18.817], ["Cu", 4.128, 1.731, 19.184], ["Cu", 6.185, 0.31, 19.519], ["Cu", 4.12, 4.158, 19.875], ["Cu", 6.19, 2.738, 20.218], ["Cu", 2.059, 1.324, 20.573], ["Cu", 6.187, 5.167, 20.928], ["Cu", 2.059, 3.751, 21.277]], "upper_crystal": {"fills_the_heights_above_A": 21.449, "vectors_A": [[-2.0644, -5.2632, 0.0], [6.1932, 0.0, 0.0], [2.0644, -1.417, 0.3506]], "atoms_A": [["Cu", 2.06, 0.714, 18.118]]}}, "run_times": ["r²SCAN relaxation between two leads, in our DFT code (92 atoms): 11 s on one H200.", "r²SCAN relaxation of a bicrystal and its third vector, in our DFT code, 2 runs (68 to 204 atoms): 250 to 613 s each on 32 vCPUs (AMD EPYC, Intel Xeon).", "r²SCAN relaxation of a bicrystal and its third vector, in our DFT code (204 atoms): 11 s on one H100.", "r²SCAN relaxation between two leads, in our DFT code, in which at least one calculation stopped for want of memory: 769 s on 32 vCPUs (AMD EPYC 9755).", "r²SCAN relaxation between two leads, in our DFT code, 2 runs (92 to 276 atoms): 123 to 1,790 s each on 32 vCPUs (AMD EPYC, AMD EPYC 9755).", "r²SCAN transmission in our DFT code (414 atoms): 1,221 s on one H100.", "PBEsol transmission in our DFT code (414 atoms): 1,447 s on one H100.", "LDA transmission in our DFT code, 2 runs (138 to 414 atoms): 143 to 1,846 s each on one H100.", "r²SCAN transmission in our DFT code, 2 runs (138 atoms): 1,098 to 2,221 s each on 32 vCPUs (AMD EPYC 9755, Intel Xeon).", "PBEsol transmission in our DFT code, 2 runs (138 atoms): 986 to 1,361 s each on 32 vCPUs (AMD EPYC, Intel Xeon).", "r²SCAN relaxation of a bicrystal and its third vector, in our DFT code (68 atoms): 138 s on 16 vCPUs (Intel Xeon).", "LAK transmission in our DFT code, 2 runs (138 atoms): 1,366 to 2,374 s each on 32 vCPUs (AMD EPYC, AMD EPYC 9755)."]}